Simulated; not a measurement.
{"formula": "YAl3N4", "space_group": "Cm", "property": "a dopant's or impurity's charge states, levels and formation energy", "of": {"defect": "Se on N's site", "site": ["N", "2a", 0.3036, 0, 0.2896]}, "series": ["Guests on N's site in YAl3N4 (Cm)", "Se on N's site in different crystals"], "results": {"r²SCAN": {"method": {"name": "r²SCAN supercell at one k-point, searched from several starting structures in PBEsol, with more supplied afterwards, corrected for its size, and set against HSE06's band edges, with the energies of the states that are stable or nearly so from a larger supercell of 144 atoms", "program": "VASP 6.6.1 for the supercells and the alignment of the band edges, and our DFT code for the host's permittivities, gap in HSE06 and competing phases, with our own scripts for the search, the relaxations and the size correction", "known_error": "As it's run here, 16 levels of single donors were 0.12 eV from measured ones on average, or 39% of their mean depth. It gave no value for 4 more, which may be the harder ones. The tests of the method as it's run here weren't blind: the calculation, and our rules for which values count, were refined after results on those cases had been seen, though nothing was fitted to them. With earlier builds and no larger supercell, a blind test missed our pass mark on 20 donors, whose depths were 0.15 eV from measured ones on average (75% of the mean depth). Formation energies were checked only for 8 interstitial 3d metals in Si, and were 0.43 eV (16%) from measured ones on average, and mostly too low.", "formation_energies": "They are VASP's, all lowered by 0.14 eV, which is our DFT code's difference from it on single points at a charge of +1, each with its own elements. That is because VASP's PAW files here are lighter."}, "values": {"host_band_gap_in_HSE06_eV": 3.71, "stable_charges": [1, 0], "further_charges_may_be_stable": true, "transition_levels": [{"charges": "+1/0", "above_valence_band_eV": null, "below_conduction_band_eV": null}], "formation_energy_with_fermi_level_at_valence_band_top_eV": {"+1": -2.17, "0": null, "-1": 5.64}, "formation_energy_with_fermi_level_in_mid_gap_eV": -0.31, "growth_for_these_energies": {"favours_the_defect": "most", "chemical_potentials_from_elements_at_0_K_eV": {"Se": -3.08, "N": -2.89}, "in_equilibrium_with": ["the phases into which the crystal would decompose, in its place", "solid YAl₂ from the Materials Project", "solid AlN from the Materials Project", "solid YN from the Materials Project", "solid Y₅Se₆ from Alexandria"]}}, "bader_charges": {"method": "Bader's partition of r²SCAN's density in our DFT code, on VASP's structures and spins, in units of e. They are usually much smaller than formal charges.", "by_the_cell's_charge": {"+1": {"guest": -1.63, "atom_that_it_replaces": -2.46, "nearest_neighbours": [{"element": "Y", "count": 1, "mean_charge": 1.98, "in_the_perfect_crystal": 1.93}, {"element": "Al", "count": 4, "mean_charge": 2.46, "in_the_perfect_crystal": 2.48}]}}}, "second_code": {"method": "Our DFT code repeated the stable states in r²SCAN as single points on VASP's structures and spins, with its own PAW files and its own energies of the elements. It then searched each for a lower electronic state, with the spin free and the atoms held. The structures, the band edges, any change in a larger supercell and any hydrogen-like estimate are taken from the first calculation, so those aren't checked.", "formation_energy_from_the_elements_in_mid_gap": {"VASP_eV": -0.36, "dft_eV": -0.5, "difference_as_percent": -38.6}, "search_by_charge": {"+1": "It found no state more than 0.05 eV lower."}}}, "HSE06": {"method": {"name": "HSE06 supercell at one k-point, with the atoms relaxed from where r²SCAN left them after a search in PBEsol, and also from where the other hybrid did, and from the structures that were supplied afterwards, and corrected for its size, with r²SCAN's changes of energy in a larger supercell of 144 atoms", "program": "Our DFT code, after the semilocal runs in VASP 6.6.1, with our own scripts for the search, the relaxations and the size correction", "known_error": "As it's run here, 19 levels of single donors were 0.10 eV from measured ones on average, or 32% of their mean depth. It gave no value for 1 more, which may be the harder ones. The tests of the method as it's run here weren't blind: the calculation, and our rules for which values count, were refined after results on those cases had been seen, though nothing was fitted to them. With an earlier build of VASP, no larger supercell and the atoms held, a blind test missed our pass mark on 20 donors, whose depths were 0.13 eV from measured ones on average (59% of the mean depth)."}, "values": {"host_band_gap_eV": 3.73, "stable_charges": [1, 0], "further_charges_may_be_stable": true, "transition_levels": [{"charges": "+1/0", "above_valence_band_eV": null, "below_conduction_band_eV": null}]}}, "DD-RSH-CAM": {"method": {"name": "DD-RSH-CAM supercell at one k-point, with the atoms relaxed from where r²SCAN left them after a search in PBEsol, and also from where the other hybrid did, and from the structures that were supplied afterwards, and corrected for its size, with r²SCAN's changes of energy in a larger supercell of 144 atoms", "program": "Our DFT code, after the semilocal runs in VASP 6.6.1, with our own scripts for the search, the relaxations and the size correction", "known_error": "As it's run here, 20 levels of single donors were 0.15 eV from measured ones on average, or 50% of their mean depth, and mostly too deep. The tests of the method as it's run here weren't blind: the calculation, and our rules for which values count, were refined after results on those cases had been seen, though nothing was fitted to them. With an earlier build of VASP, no larger supercell and the atoms held, a blind test missed our pass mark on 17 donors, whose depths were 0.19 eV from measured ones on average (79% of the mean depth)."}, "values": {"host_band_gap_eV": 4.26, "stable_charges": [1, 0, -1], "transition_levels": [{"charges": "+1/0", "above_valence_band_eV": 4.06, "below_conduction_band_eV": 0.2, "doubt": "One of its states may have a widely spread carrier, so it is less sure"}, {"charges": "0/-1", "above_valence_band_eV": 4.14, "below_conduction_band_eV": 0.12, "doubt": "One of its states may have a widely spread carrier, so it is less sure"}]}}}, "agreement": "The functionals r²SCAN, HSE06 and DD-RSH-CAM agree that this defect can turn positive (a donor level), but not on whether it can also turn negative (an acceptor level): in r²SCAN and HSE06 it is stable at a charge of +1 and 0; in DD-RSH-CAM at +1, 0 and −1. A level counts here however deep it is, and needn't dope the crystal. Further charges may be stable in r²SCAN and HSE06. No level has a value in two of them. Levels that aren't settled in r²SCAN and HSE06 are left out of this comparison, and may differ more. These results aren't independent: they share the structures that were supplied, the hybrids otherwise start from r²SCAN's structures and spins, or from each other's, and try no other charge, and r²SCAN takes HSE06's band edges.", "formation_energy_from_the_elements_in_mid_gap": {"about": "The guest comes from its element at 0 K, and any atom that it replaces returns to its own, so no compound limits their chemical potentials. The Fermi level is in the middle of HSE06's gap, and each method has its own lowest charge there. The elements have r²SCAN's structures and magnetic orders in each method, but for weak moments and moves worth under 0.05 eV, and any change that r²SCAN found in a larger supercell is added in each, unless the notes on HSE06 say otherwise. Unless it's noted otherwise, the r²SCAN and rev-vdW-DF2 values are VASP's, shifted by our DFT code's difference from it on single points in r²SCAN. The HSE06 value comes from the same code and supercells as its levels, with no dispersion forces. The rev-vdW-DF2 value comes from single points in VASP on r²SCAN's structures and spins, at each charge within 0.5 eV of the lowest in r²SCAN. HSE06's and rev-vdW-DF2's formation energies haven't been checked against measurements.", "r²SCAN": {"program": "VASP, shifted towards our DFT code", "charge": 1, "energy_eV": -0.5}, "HSE06": {"program": "our DFT code", "charge": 1, "energy_eV": -0.78, "by_charge_with_fermi_level_at_valence_band_top_eV": {"+1": -2.65}}, "rev-vdW-DF2": {"program": "VASP, shifted towards our DFT code", "charge": 1, "energy_eV": -0.03}, "agreement": {"on_the_sign": "too near zero to tell", "spread_eV": 0.75, "spread_as_percent_of_the_mean_size": 172}}, "explaining_quantities": {"about": "These are for the first supercell, and the charges that came out stable, except those whose energy is only an estimate. Each functional relaxes from the last one's structure, and stops once it's predicted to gain under 8 meV more (16 in r²SCAN, after its first step), so distances may be a few hundredths of an Å off its own minimum, or still the last one's. One k-point can split bonds that should be equal, by as much as 6% for a soft centre in a narrow gap, and so a splitting of that size doesn't show a real distortion. A guest's move off its site may be false too. Orbitals are Kohn–Sham ones at the supercell's one k-point, which misses the band edges, and count from that functional's own valence-band top with no correction for the cell's charge, so they aren't transition levels. The nearest atoms needn't all be bonded.", "host_band_edges_on_r²SCAN's_structure_with_the_mean_potentials_aligned": {"r²SCAN": {"valence_band_top_eV": 0.0, "conduction_band_bottom_eV": 2.99}, "HSE06": {"valence_band_top_eV": -0.67, "conduction_band_bottom_eV": 3.04}}, "host_static_permittivity_in_r²SCAN_principal_values": [9.7, 9.8, 11.6], "r²SCAN": {"moments_and_shares": "within VASP's atomic spheres", "nearest_atoms_of_the_replaced_atom_Å": {"Al": [2.0, 2.0, 2.02, 2.06]}, "by_charge": {"+1": {"nearest_atoms_Å": {"Al": [2.4, 2.4, 2.47, 2.81]}, "guest_off_its_site_Å": 0.11, "largest_move_of_a_host_atom_Å": 0.87, "the_cell's_moment_μB": 0, "highest_filled_orbital": {"eV": -0.14, "percent_on_the_guest": 2}, "lowest_empty_orbital": {"eV": 3.75, "percent_on_the_guest": 1}}}}, "HSE06": {"moments_and_shares": "Hirshfeld's and Voronoi's, in our DFT code", "nearest_atoms_of_the_replaced_atom_Å": {"Al": [2.0, 2.0, 2.03, 2.07]}, "by_charge": {"+1": {"nearest_atoms_Å": {"Al": [2.42, 2.42, 2.48, 2.8]}, "guest_off_its_site_Å": 0.13, "largest_move_of_a_host_atom_Å": 0.88, "the_cell's_moment_μB": 0, "highest_filled_orbital": {"eV": -0.13, "percent_on_the_guest": 4}, "lowest_empty_orbital": {"eV": 4.52, "percent_on_the_guest": 1}}}}, "DD-RSH-CAM": {"moments_and_shares": "Hirshfeld's and Voronoi's, in our DFT code", "nearest_atoms_of_the_replaced_atom_Å": {"Al": [2.0, 2.0, 2.03, 2.07]}, "by_charge": {"+1": {"nearest_atoms_Å": {"Al": [2.42, 2.42, 2.48, 2.82]}, "guest_off_its_site_Å": 0.12, "largest_move_of_a_host_atom_Å": 0.88, "the_cell's_moment_μB": 0, "highest_filled_orbital": {"eV": -0.13, "percent_on_the_guest": 5}, "lowest_empty_orbital": {"eV": 5.13, "percent_on_the_guest": 1}}, "0": {"nearest_atoms_Å": {"Al": [2.54, 2.54, 2.61, 3.0], "Y": [3.08]}, "guest_off_its_site_Å": 0.13, "largest_move_of_a_host_atom_Å": 1.11, "the_cell's_moment_μB": 1, "moment_on_the_guest_μB": 0.01, "highest_filled_orbital": {"eV": 2.35, "percent_on_the_guest": 1}, "lowest_empty_orbital": {"eV": 4.5, "percent_on_the_guest": 2}}, "-1": {"nearest_atoms_Å": {"Al": [2.54, 2.54, 2.66, 3.0], "Y": [3.07]}, "guest_off_its_site_Å": 0.12, "largest_move_of_a_host_atom_Å": 1.27, "the_cell's_moment_μB": 0, "highest_filled_orbital": {"eV": 2.6, "percent_on_the_guest": 1}, "lowest_empty_orbital": {"eV": 4.84, "percent_on_the_guest": 2}}}}}, "structure": {"host": {"relaxed_in": "r²SCAN", "relaxed_by": "our DFT code", "cell": {"a": 11.845, "b": 3.271, "c": 5.736, "beta": 118.34}, "sites": [["Y", "2a", 0, 0, 0], ["Al", "2a", 0.2359, 0, 0.8852], ["Al", "2a", 0.4979, 0, 0.4855], ["Al", "2a", 0.7508, 0, 0.414], ["N", "2a", 0.053, 0, 0.6809], ["N", "2a", 0.3036, 0, 0.2896], ["N", "2a", 0.5731, 0, 0.2669], ["N", "2a", 0.7878, 0, 0.784]], "starting_structure": "an ordered model of a disordered alloy, made by putting other elements into a structure from the Materials Project or the Crystallography Open Database and relaxing it with the learned potential PET-OMat"}, "defect_in_r²SCAN": {"supercell_vectors_Å": [[0.0, -9.812, 0.0], [9.133, 0.0, 5.029], [-8.634, -4.906, 5.067]], "the_16_nearest_atoms_from_the_guest_by_charge_Å": {"+1": [["Al", -1.27, 1.9, 0.73], ["Al", -1.26, -1.9, 0.73], ["Al", 0.19, 0.0, -2.46], ["Al", 2.43, 0.0, 1.4], ["Y", -2.88, -0.01, -1.44], ["N", 1.93, 1.68, 2.06], ["N", 1.94, -1.69, 2.07], ["N", 1.05, 1.65, -2.65], ["N", 1.05, -1.65, -2.65], ["N", -0.13, 3.31, 0.04], ["N", -0.13, -3.31, 0.05], ["N", -2.87, 1.67, -0.12], ["N", -2.87, -1.68, -0.12], ["N", 3.38, 0.0, -0.12], ["N", -1.71, 1.68, 2.54], ["N", -1.71, -1.68, 2.54]]}}}, "notes": {"on all the methods": ["Charges from +1 to −1 were calculated, in a supercell of 72 atoms whose images lie 9.8 Å apart. There, at one mean-value k-point, away from Γ, VASP relaxed 80 defect structures with PBEsol, and then, with r²SCAN, the best at each charge that the defect held. A relaxation stops, often at its first step in the second functional, once it is predicted to gain under 4 meV more in the first or 8 meV in the second (16 after its first step), and that gain is counted. One that runs out of steps may have up to 50 meV left. The size correction (after Kumagai and Oba) uses a static permittivity of 9.7 to 11.6 by axis. Of the structures in PBEsol, 28 began from random distortions on the reported site, at charges of +1, 0 and −1, and one of these came to no usable end. Where PBEsol left other forms near the best there, the lowest few were relaxed in r²SCAN too. That stage found no clearly lower state that is counted. After all that, one more structure on the reported site was supplied, since other runs of ours suggested a lower state or a further stable charge. At 0 there was one from an earlier pass of this study, which only a hybrid had reached. That one was relaxed in r²SCAN in the first supercell and, if it was sound there, in the larger one, which decides. Each of three sites of N had its own search through the charges. The numbers here are for the site N2, on which the defect costs least in PBEsol at a charge of +1. Of the four sites that N has, only three were calculated.", "The levels on the other sites are only for information, and are from r²SCAN's energies in the first supercell, counted from HSE06's valence-band top. On N1 it costs 2.31 eV more in mid-gap, and has (+1/0) at 3.57 eV. On N3 it costs 4.15 eV more in mid-gap, and has (+1/0) at 3.27 eV.", "At a charge of −1 the larger supercell changed the energy by far more than is usual, so the two cells may have relaxed to different structures, and the energies and levels there are less sure.", "Only the nearest neighbours are listed, so longer bonds may be left out.", "An element's sites are numbered in the order in which the structure lists them.", "Every value leaves out spin–orbit coupling, which in r²SCAN hardly changes the host's gap.", "The host was relaxed with its symmetry kept. On a coarser k-mesh that both codes took, VASP's gap with the supercell's PAW files differs from our DFT code's in HSE06 by −0.021 eV (−0.6%), and in DD-RSH-CAM by −0.032 eV (−0.8%).", "DD-RSH-CAM's share of exact exchange comes from the electronic permittivity in r²SCAN, and wasn't made self-consistent. Fitted to the screening in the random-phase approximation on r²SCAN's bands, its inverse range is 1.39 Å⁻¹.", "The search can still miss a lower structure. In 91 settled defects of a random sample, twelve further random starting structures at each charge that they held lowered the least energy at some Fermi level by over 0.1 eV in 11, in r²SCAN's first supercell. The median of those falls was 0.4 eV (17% of the gap), and the largest 1.9 eV. Counting unstable charges too, 27 of 424 states fell by over 0.1 eV. This record's values include no such further random structures.", "To scale any error here, 0.1 eV is 2.7% of this crystal's gap in HSE06. The tests and other runs of ours that the methods' notes cite mostly used earlier builds of the programs."], "on r²SCAN": ["Aligned by the mean electrostatic potential, HSE06's valence-band top lies 0.67 eV below r²SCAN's, and its conduction-band bottom 0.05 eV above r²SCAN's, whose gap is 2.99 eV with the supercell's settings. Unless it is said below, a deep level stays put while those edges move, so its depth changes by that edge's shift.", "With r²SCAN, VASP also relaxed the states that are stable or nearly so in a larger supercell, of 144 atoms whose images lie 12.4 Å apart, and corrected them likewise. That changed their energies by −0.18 eV at +1 and +0.98 eV at −1. The results include those changes, while the structures are the first cell's. Any other charge takes the change of the nearest one that was repeated. Counting from the valence-band top, the first cell alone gave (+1/−1) unsettled at 3.32 eV. A still larger cell might move the formation energy by up to as much again, either way.", "The level (+1/0) isn't settled: at a charge of 0, the search for a trapped electron found, as its lowest, one that has at most a quarter of its orbital on any one atom, and whose depth this method can't give. It isn't known whether the defect can turn negative.", "At a charge of +1, it has 4 Al at 2.40 to 2.81 Å and 1 Y at 3.22 Å, where N had 4 Al at 2.00 to 2.06 Å and 1 Y at 3.16 Å, and one Al atom has moved 0.9 Å away from the defect's site.", "At a charge of −1 it or the atoms near it can rearrange, but the best such structure that was found misses being stable by 0.42 eV where it comes nearest: it has 4 Al at 2.53 to 3.01 Å and 3 Y at 3.07 to 3.50 Å, where N had 4 Al at 2.00 to 2.06 Å and 1 Y at 3.16 Å, and one N atom has moved 1.3 Å off its site.", "These energies put the crystal 276 meV per atom above its competing phases of other formulas, so it is taken as level with them, which narrows the chemical potentials' range or fixes them.", "These further numbers aren't settled. A state at a charge of 0 isn't counted, since a carrier might trap itself more deeply. If it is counted, then by r²SCAN's own states, at +1, 0 and −1, (+1/0) lies 0.42 eV inside the conduction band. At a charge of 0 the search for a trapped electron found one that is bound by 0.05 eV, but only 23% of it lies on its leading atom. The distortion that traps the electron costs 0.97 eV, so that its light would peak at 2.69 eV.", "These numbers aren't settled, and are only for information. With the Fermi level at the valence-band top, the formation energy came out at 1.51 eV or less at a charge of 0. A bound isn't a run's energy, but that of the next charge with a weakly bound carrier added.", "N₂ is taken as no richer than at 1000 K and 1 bar, and all else is at 0 K. With the Fermi level less than 2.17 eV above the valence-band top its energy is below zero, so it would form until it had pushed the Fermi level back. No growth is in equilibrium with so unstable a crystal. ", "The supercell's shape and volume were held, and the strain around this Se reaches its images, so the formation energies may be too high or too low.", "HSE06 often makes so wide a gap too narrow, by a few tenths of an eV or, in the widest, by over 2 eV, so levels may lie further from one edge or both than is given, and one just inside the true gap may be missed. The edges' error also passes into the formation energies of charged states, and of those with a shallow or localised carrier.", "The chemical potentials rest on energies at 0 K in r²SCAN, by our DFT code, of the elements, the host and any competing phases, each relaxed within its symmetry and searched for lower magnetic states in small cells. Those phases were picked from lists of known and predicted crystals by earlier calculations and learned potentials' estimates, so one may have been missed. Unmeasured cells that seem to be only the host with a little of the guest weren't counted.", "The potentials depend on a compound of which our lists have no measured structure. If it isn't really so stable, the defect would usually cost less."], "on HSE06": ["Our DFT code then relaxed the perfect cell and five of the defect's structures in HSE06, on the same lattice. The perfect cell's atoms moved by up to 0.01 Å, which gained 0.02 eV, and the defect's structures were given the same moves beforehand. The valence-band top and the gap of 3.73 eV are HSE06's by our DFT code for the crystal's own cell, whose atoms were relaxed likewise, but on a k-mesh and with its symmetry kept. That widened the gap by 0.02 eV.", "At each structure's end our DFT code searched for a lower electronic state, with the net spin free. The atoms were held in that search, so it can miss a state that is lower only once they have moved. For the states that count it found none more than 0.03 eV lower.", "At a charge of 0 the defect was also relaxed from the structure and spin that it has in DD-RSH-CAM, which gave the state that counts, whose gain on relaxing is from there. Last, this hybrid relaxed the defect straight from each supplied structure. At 0 that gave no clearly lower state that is counted.", "With r²SCAN, VASP also relaxed the states that are stable or nearly so in a larger supercell, of 144 atoms whose images lie 12.4 Å apart, and corrected them likewise. That changed their energies by −0.18 eV at +1 and +0.98 eV at −1. HSE06 wasn't run in that cell, and its energies at those charges are given the same changes. Any other charge takes the change of the nearest one that was repeated. But the hybrid's state takes +0.54 eV at 0 instead, which is r²SCAN's change for another of its structures or spins.", "As the Fermi level rises through the gap, the defect's charge goes from +1 to 0. (+1/0) isn't settled: at a charge of 0, the search for a trapped electron found, as its lowest, one that has at most a quarter of its orbital on any one atom, and whose depth this method can't give. It isn't known whether the defect can turn negative.", "Counting from the valence-band top, the study from r²SCAN's energies, in HSE06's gap of 3.71 eV on r²SCAN's structure, has (+1/0) not settled.", "At a charge of +1, it has 4 Al at 2.42 to 2.80 Å and 1 Y at 3.24 Å, where N had 4 Al at 2.00 to 2.07 Å and 1 Y at 3.16 Å, and one Al atom has moved 0.9 Å away from the defect's site.", "At a charge of −1 it can rearrange, but the best such structure that was found misses being stable by 0.17 eV where it comes nearest: it has 4 Al at 2.54 to 2.99 Å and 3 Y at 3.08 to 3.51 Å, where N had 4 Al at 2.00 to 2.07 Å and 1 Y at 3.16 Å, and one N atom has moved 1.3 Å off its site.", "The defect's own relaxation in HSE06 gained 0.02 eV at +1, 0.02 eV at 0 and 0.02 eV at −1.", "These further numbers aren't settled. By HSE06's own states, at +1, 0 and −1, (+1/0) lies 0.18 eV inside the conduction band.", "HSE06 often makes so wide a gap too narrow, by a few tenths of an eV or, in the widest, by over 2 eV, so levels may lie further from one edge or both than is given, and one just inside the true gap may be missed."], "on DD-RSH-CAM": ["Our DFT code then relaxed the perfect cell and five of the defect's structures in DD-RSH-CAM, on the same lattice. The perfect cell's atoms moved by up to 0.01 Å, which gained 0.03 eV, and the defect's structures were given the same moves beforehand. The valence-band top and the gap of 4.26 eV are DD-RSH-CAM's by our DFT code for the crystal's own cell, whose atoms were relaxed likewise, but on a k-mesh and with its symmetry kept. That widened the gap by 0.04 eV. DD-RSH-CAM's share of exact exchange falls from 100% at short range to 20% at long range, which is the inverse of the crystal's electronic permittivity, and is half way between at 0.3 Å.", "A carrier that is widely spread in r²SCAN isn't shown to be localised in the hybrid. Such an electron's level is less sure.", "At each structure's end our DFT code searched for a lower electronic state, with the net spin free. The atoms were held in that search, so it can miss a state that is lower only once they have moved. For the states that count it found none more than 0.03 eV lower.", "At a charge of 0 the defect was also relaxed from the structure and spin that it has in HSE06, which gave no clearly lower state that it holds tightly. Last, this hybrid relaxed the defect straight from each supplied structure. At 0 that gave no clearly lower state that is counted.", "With r²SCAN, VASP also relaxed the states that are stable or nearly so in a larger supercell, of 144 atoms whose images lie 12.4 Å apart, and corrected them likewise. That changed their energies by −0.18 eV at +1 and +0.98 eV at −1. DD-RSH-CAM wasn't run in that cell, and its energies at those charges are given the same changes. Any other charge takes the change of the nearest one that was repeated. But the hybrid's state takes +0.54 eV at 0 instead, which is r²SCAN's change for another of its structures or spins.", "As the Fermi level rises through the gap, the defect's charge goes from +1 to 0, then −1. (+1/0) lies 4.06 eV above the valence-band top and 0.20 eV below the conduction-band bottom. (0/−1) lies 4.14 eV above the valence-band top and 0.12 eV below the conduction-band bottom.", "Counting from the valence-band top, the study from r²SCAN's energies, in HSE06's gap of 3.7 eV, has (+1/0) not settled.", "At a charge of +1, it has 4 Al at 2.42 to 2.82 Å and 1 Y at 3.23 Å, where N had 4 Al at 2.00 to 2.07 Å and 1 Y at 3.16 Å, and one Al atom has moved 0.9 Å away from the defect's site. At a charge of 0, with one unpaired electron and 32% of the atoms' spin on one Al, it has 4 Al at 2.54 to 3.00 Å and 3 Y at 3.08 to 3.51 Å, where N had 4 Al at 2.00 to 2.07 Å and 1 Y at 3.16 Å, and 2 N atoms have moved 0.9 to 1.1 Å off their sites. At a charge of −1, it has 4 Al at 2.54 to 3.00 Å and 3 Y at 3.07 to 3.51 Å, where N had 4 Al at 2.00 to 2.07 Å and 1 Y at 3.16 Å, and one N atom has moved 1.3 Å off its site.", "The defect's own relaxation in DD-RSH-CAM gained 0.03 eV at +1, 0.52 eV at 0 and 0.04 eV at −1. At a charge of 0 the hybrid started from a structure that may spread the electron too far in so polar a crystal, so its level may be deeper.", "The following capture's numbers are only for information, and aren't settled, since a carrier has a wide orbital, which so small a cell confines. At a charge of 0 the defect can capture a hole from the valence-band top, which frees 4.06 eV. Its luminescence isn't settled, since the larger supercell changed its two charges' energies unequally, and gave no relaxation energy that applies to it, so these numbers are only for information. The atoms then move, by 10.8 amu^½ Å in mass-weighted distance, and give 0.96 eV to phonons, so the emission peaks at 3.10 eV. Of that relaxation, 0.25 eV is the correction for the cell's size, mostly for the ions' polarisation beyond it. The motion and its forces are only those within the cell. Any error in DD-RSH-CAM's gap passes into these energies. So this capture's relaxation may include a step from one well to another, which one pair of parabolas doesn't describe, and no phonon energy, Huang–Rhys factor, barrier or width is given.", "The charge 0 is stable by only 0.04 eV, which is within this method's error, so it may not be stable at all."]}, "run_times": ["HSE06 single point, with a search for lower states, in our DFT code (72 atoms): 175 s on 8 vCPUs (AMD EPYC).", "HSE06 relaxation, with a search for lower states, in our DFT code, 6 runs (72 atoms): 117 to 825 s each on 8 vCPUs (AMD EPYC, Intel Xeon).", "HSE06 band edges of the host in our DFT code (8 atoms): 15 s on 16 vCPUs (AMD EPYC).", "HSE06 relaxation of the host's own cell in our DFT code (8 atoms): 34 s on 8 vCPUs (AMD EPYC).", "HSE06 band edges of the host in our DFT code (8 atoms): 35 s on 8 vCPUs (Intel Xeon).", "DD-RSH-CAM single point, with a search for lower states, in our DFT code, 2 runs (72 atoms): 96 to 261 s each on 8 vCPUs (AMD EPYC).", "DD-RSH-CAM relaxation, with a search for lower states, in our DFT code, 7 runs (72 atoms): 179 to 4,253 s each on 8 vCPUs (AMD EPYC, Intel Xeon).", "DD-RSH-CAM band edges of the host in our DFT code (8 atoms): 25 s on 16 vCPUs (AMD EPYC).", "DD-RSH-CAM relaxation of the host's own cell in our DFT code (8 atoms): 42 s on 8 vCPUs (AMD EPYC).", "DD-RSH-CAM band edges of the host in our DFT code (8 atoms): 39 s on 8 vCPUs (AMD EPYC).", "HSE06 single point of a reference in our DFT code, 2 runs (2 to 3 atoms): 8 to 26 s each on 8 vCPUs (AMD EPYC).", "r²SCAN single point, with a search for lower states, in our DFT code, 2 runs (72 atoms): 29 to 95 s each on 8 vCPUs (AMD EPYC, Intel Xeon).", "r²SCAN single point of a reference in our DFT code, 2 runs (2 to 3 atoms): 3 to 4 s each on 8 vCPUs (AMD EPYC)."]}